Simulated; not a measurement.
{"formula": "Gd2Zr2O7", "space_group": "Fd-3m", "property": "altermagnetism and spin splitting", "method": {"name": "r²SCAN", "program": "dft", "known_error": "Its classing of a given order agreed with a second analysis for all 137 antiferromagnets in our tests, and r²SCAN overstated the largest splitting by 40% in the one metal that we set against photoemission (Yang et al., arXiv:2405.12575)."}, "notes": ["These values belong to the calculated collinear order, which may well not be the real one, and another order would have others.", "A mean splitting is over a k-mesh with points where symmetry allows no splitting, which in our tests made it typically 5% too low, and can hide most of a small one.", "The remaining notes are on the crystal's structure and ground state.", "The gap in r²SCAN is typically 20 to 30% too narrow, by our tests.", "r²SCAN can choose the wrong magnetic order, or give one to a crystal that really has none."], "caution": "The crystal's structure or ground state is in some doubt; see the notes after the results.", "values": {"is_altermagnet": true, "largest_spin_moment_within_a_sphere_μB": 6.86, "wave_type": "d", "mean_splitting_in_the_top_1_eV_of_filled_states_eV": 0.023, "mean_splitting_in_the_bottom_1_eV_of_empty_states_eV": 0.011, "largest_splitting_in_those_filled_states_eV": 0.162, "is_clearly_below_other_sorts_of_order": false, "best_other_order_less_best_altermagnet_meV_per_magnetic_atom": null}, "structure": {"origin_choice": 2, "cell": {"a": 10.572}, "sites": [["Gd", "16c", 0, 0, 0], ["Zr", "16d", 0.5, 0.5, 0.5], ["O", "8a", 0.125, 0.125, 0.125], ["O", "48f", 0.4121, 0.125, 0.125]], "relaxed_in": "r²SCAN", "starting_structure": "a calculated one from the Materials Project"}, "ground_state": {"method": "r²SCAN", "program": "dft", "energy_above_hull_meV_per_atom": 19, "magnetic_order": "antiferromagnetic"}, "notes_on_the_results": {"notes": ["In the calculated order, spins are opposed in 2/3 of the Gd–Gd pairs at 3.74 Å. The real crystal's pattern can be another.", "It is an altermagnet, of d-wave type. No translation or inversion takes one spin's atoms to the other's, but a fourfold screw rotation does. So the two spins' bands are split, with a sign that changes across two surfaces through Γ. Of the orders that were searched, the best that isn't an altermagnet came out no higher than it. That compares the best order of each sort on the structure and k-points of the search's rougher runs, and so leaves out what each gains by relaxing.", "The splittings leave out spin–orbit coupling, and are between each band and the same band of the other spin at its k-point. The largest splitting found in the top 1 eV of the filled states is 0.16 eV, between −0.93 and −0.76 eV from the valence top, at a point near k = (0.67, 0.67, 0). Bands are paired in order of energy, which understates a splitting where they cross. Here k is in the reciprocal axes of the conventional cell.", "The remaining notes are on the crystal's structure and ground state.", "Learned potentials relaxed some other structures of this formula and put them higher, and DFT didn't calculate them, so one may still be lower."]}}